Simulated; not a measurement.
{"formula": "ScCoSb", "space_group": "F-43m", "property": "altermagnetism and spin splitting", "method": {"name": "r²SCAN", "program": "dft", "known_error": "Its classing of a given order agreed with a second analysis for all 137 antiferromagnets in our tests, so it is as sure as the calculated order and structure."}, "notes": ["The values leave out spin–orbit coupling.", "The remaining notes are on the crystal's structure and ground state.", "r²SCAN puts the magnetic metals Cr, Fe and Co too low in energy beside many of their compounds, so one that has been made can seem unstable, most of all where that element is among its competing phases.", "r²SCAN can give a metal moments that are too large, or that the real one lacks, and can choose the wrong order."], "caution": "The crystal's structure or ground state is in some doubt; see the notes after the results.", "values": {"is_altermagnet": false, "largest_spin_moment_within_a_sphere_μB": 0.92}, "structure": {"cell": {"a": 6.1}, "sites": [["Sc", "4a", 0, 0, 0], ["Co", "4c", 0.25, 0.25, 0.25], ["Sb", "4b", 0.5, 0.5, 0.5]], "relaxed_in": "r²SCAN", "starting_structure": "a calculated one from the Open Quantum Materials Database"}, "ground_state": {"method": "r²SCAN", "program": "dft", "energy_above_hull_meV_per_atom": 129, "magnetic_order": "antiferromagnetic"}, "notes_on_the_results": {"notes": ["In the calculated order, spins are opposed in 2/3 of the Co–Co pairs at 4.31 Å and in none at 6.10 Å. The real crystal's pattern can be another.", "It isn't an altermagnet, since a translation takes one spin's atoms to the other's, which makes the two spins' bands the same at every k-point. None of the orders that were searched is one.", "The remaining notes are on the crystal's structure and ground state.", "Another structure of this formula, one built by analogy with a form of ScCoP, in space group Pnma, lies 31 meV per atom below the crystal."]}}